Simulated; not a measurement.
{"formula": "MgGeTeO6", "space_group": "P-31c", "property": "point defect", "of": {"defect": "Ge vacancy"}, "method": {"name": "HSE06 supercell at one k-point, with the atoms held where r²SCAN left them after a search in PBEsol, and corrected for its size", "program": "VASP 6.6.1, with our DFT code for the band gap and the permittivities, and pydefect 0.10.1 for the correction", "known_error": "This sort of defect wasn't checked systematically, but donors' levels deeper than 0.1 eV were 0.3 eV from measured ones on average, and anion vacancies' 0.5 eV; it binds localised holes less deeply than our study in r²SCAN, by up to 2 eV in the widest gaps."}, "notes": ["Charges from +4 to −4 were calculated, in a supercell of 72 atoms whose images lie 9.9 Å apart. There, at one mean-value k-point, away from Γ, VASP relaxed 72 defect structures with PBEsol, and then, with r²SCAN, the best at each charge that the defect held. A relaxation stops, often at its first step in the second functional, once it is predicted to gain under 4 meV more in the first or 8 meV in the second, and that gain is counted. One that runs out of steps may have up to 50 meV left. The size correction (after Kumagai and Oba) uses a static permittivity of 7.8 to 10.6 by axis.", "Only the nearest neighbours are listed, so longer bonds may be left out.", "The remaining notes are on the crystal's structure and ground state.", "The gap in r²SCAN is typically 20 to 30% too narrow, by our tests."], "caution": "Some of these results are doubtful; see the notes after them.", "structure": {"cell": {"a": 4.969, "c": 9.096}, "sites": [["Mg", "2b", 0, 0, 0], ["Ge", "2c", "1/3", "2/3", 0.25], ["Te", "2d", "2/3", "1/3", 0.25], ["O", "12i", 0.0045, 0.359, 0.1354]], "relaxed_in": "r²SCAN", "starting_structure": "a calculated one from the Alexandria database"}, "values": {"host_band_gap_eV": 4.73, "stable_charges": null, "transition_levels": [{"charges": "+3/+2", "above_valence_band_eV": null, "below_conduction_band_eV": null}, {"charges": "+2/+1", "above_valence_band_eV": null, "below_conduction_band_eV": null}, {"charges": "+1/0", "above_valence_band_eV": null, "below_conduction_band_eV": null}, {"charges": "0/-2", "above_valence_band_eV": null, "below_conduction_band_eV": null}, {"charges": "-2/-3", "above_valence_band_eV": 3.46, "below_conduction_band_eV": 1.27}, {"charges": "-3/-4", "above_valence_band_eV": null, "below_conduction_band_eV": null}]}, "ground_state": {"method": "r²SCAN", "program": "our DFT code", "energy_above_hull_meV_per_atom": 0, "magnetic_order": "none"}, "notes_on_the_results": {"notes": ["VASP then ran HSE06 on eight of the defect's structures and on the perfect cell, with the atoms held. Those are the states that were stable in r²SCAN or might become so. The valence-band top is the perfect cell's highest level, moved by r²SCAN's step from its k-point to the true top, and the gap of 4.7 eV is HSE06's by our DFT code. These values leave out spin–orbit coupling, which hardly changes the ground state's gap.", "The study in r²SCAN has these doubts. At a charge of +3, but for the move of the valence-band top to HSE06's, holes are bound hardly more deeply than in the perfect crystal, if at all, and may lie on the host. So that charge isn't counted. With the Fermi level at the valence-band top, Te on Ge's site and a distant vacancy of Te together cost 2.7 eV less, so there this vacancy may turn into such a pair. With the Fermi level at the conduction-band bottom, Mg on Ge's site and a distant vacancy of Mg together may cost less, so there this vacancy may turn into such a pair. By this method a hole also traps itself in the perfect crystal, by 0.76 eV, so no more than the rest of its depth binds it to the defect. Whether a charge more positive than −1 is stable isn't known, since that turns on an energy that this method can't give. The hybrid ran only on its structures, so a level beside a charge of +3 isn't settled here either.", "A hybrid can put a charge's structures and spins in another order than r²SCAN does, and tends to favour bonds between anions. So any other one that r²SCAN had relaxed was to be repeated too, if by r²SCAN's differences of energy it would come within 0.2 eV of being stable in HSE06, within 0.5 eV at a charge that HSE06 hadn't yet run, or within 0.8 eV where it has more such bonds than r²SCAN's choice. That added four runs, at a charge of +3, +2 and −1. For the charge of +3, a state with one more such bond lies 0.09 eV below the first one that HSE06 ran, and takes its place. r²SCAN had put it 0.25 eV above its own choice. For the charge of +2, a state with one more such bond lies 0.56 eV below the first one that HSE06 ran, and takes its place. r²SCAN had put it 0.16 eV above its own choice. One further state at a charge of −1 was left out, since r²SCAN holds its carriers only loosely. It may be stable all the same.", "As the Fermi level rises through the gap, the defect's charge seems to go from +3 to +2, then +1, then 0, then −2, then −3, then −4. (+3/+2) isn't settled, and came out 0.07 eV above the valence-band top and 4.66 eV below the conduction-band bottom. (+2/+1) isn't settled, and came out 0.42 eV above the valence-band top and 4.30 eV below the conduction-band bottom. (+1/0) isn't settled, and came out 1.68 eV above the valence-band top and 3.05 eV below the conduction-band bottom. (0/−2) isn't settled: at a charge of −1, its hole might trap itself in so polar a crystal, and no distortion that would trap it was calculated. Whatever that state's energy, the charges 0 and −2 cross 2.57 eV above the valence-band top and 2.16 eV below the conduction-band bottom. The charge of 0 may not be stable at all, since the state at a charge of −1 may lie lower. (−2/−3) lies 3.46 eV above the valence-band top and 1.27 eV below the conduction-band bottom.", "At a charge of −4, its 6 nearest O (at first 1.90 Å away) move about 0.15 Å outwards. At a charge of −3, with one unpaired electron and 73% of the atoms' spin on one O, its 6 nearest O (at first 1.90 Å away) move about 0.2 Å outwards. At a charge of −2, its 6 nearest O (at first 1.90 Å away) move by up to 0.3 Å outwards and 0.2 Å inwards, and two O have formed a bond of 1.48 Å. At a charge of 0, one O atom nearby moves 1.7 Å, into the empty site, and then has 2 O at 1.43 to 1.52 Å. At a charge of +1, with one unpaired electron and 90% of the atoms' spin on three O, one O atom nearby moves 1.7 Å, and then has 2 O at 1.38 Å. At a charge of +2, one O atom nearby moves 1.6 Å towards the site, and then has 2 O at 1.40 to 1.54 Å, and 5 atoms have between them formed 3 O–O bonds of 1.40 to 1.54 Å. At a charge of +3, with one unpaired electron and 66% of the atoms' spin on one O, one O atom nearby moves 1.6 Å towards the site, and then has 2 O at 1.40 to 1.54 Å, and 5 atoms have between them formed 3 O–O bonds of 1.40 to 1.54 Å.", "At a charge of +1, HSE06 leaves a force of 2.1 eV/Å, net of any in the perfect cell, on an atom, so that state might gain up to some tenths of an eV by relaxing.", "At a charge of −2 or above, the vacancy's holes can bond the anions around it in many ways. So further starting structures brought those anions together, or moved one towards the empty site. The most promising new structures, if any, were also relaxed in r²SCAN, and count where it finds them clearly lower. A still lower one isn't ruled out. That near the valence-band top, and at so high a charge, (+3/+2) may not lie in the gap at all, given the error of the correction for the cell's size.", "The charge −3 is stable by only 0.05 eV, which is within this method's error, so it may not be stable at all. HSE06 often makes so wide a gap too narrow, by a few tenths of an eV or, in the widest, by over 2 eV, so levels may lie further from one edge or both than is given, and one just inside the true gap may be missed.", "Separate calculations, on this crystal or similar ones, suggest that, at a charge of −1, −3 or −4, the vacancy may have a lower structure than this search found, in which an atom of another element has left its own site for the empty one. So the values that this is estimated to change most aren't given, and others may be off by some tenths of an eV. The other values and notes are for the structures that were found, which may persist behind a barrier that wasn't calculated."]}, "run_times": {"this_property": ["Our DFT code, r²SCAN single point (18 atoms, 75 k-points): 8 s on 4 vCPUs (Intel Xeon Platinum 8488C).", "Our DFT code, HSE06 single point with band energies (18 atoms, 32 k-points, bands at 3 k-points): 45 s on 16 vCPUs (Intel Xeon Platinum 8488C).", "Our DFT code, r²SCAN single point with band energies (18 atoms, 144 k-points, bands at 4 k-points): 15 s on 4 vCPUs (Intel Xeon 6975P-C).", "Our DFT code, r²SCAN DFPT Γ-point phonons, permittivity and Born charges with their ground state (18 atoms, 75 k-points, further k-points of its own for the field's response): 29 s on 16 vCPUs (AMD EPYC).", "pydefect, finite-size charge corrections, 87 runs: 1 to 6 s each on 4 vCPUs, summing to 3.8 min.", "Its runs, timed or not, include those on the perfect crystal, and the semilocal search for the defect's structures."]}}